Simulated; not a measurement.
{"formula": "HfTi2", "space_group": "Cmcm", "property": "Bader charges", "method": {"name": "r²SCAN, with Bader's analysis of the density", "program": "our DFT code", "known_error": "In our tests on over 100 crystals, our DFT code's and VASP's mean charges of an element differed by 0.01 e in the median, and by about 0.3 e at most, in perchlorates, where our DFT code's match a calculation with all the electrons."}, "notes": ["Sites are numbered by element in the order of the structure's list, and are given only where an element's atoms differ by 0.05 e or more.", "A Bader charge is not an oxidation state: in a salt it's usually smaller, and in an alloy it also counts how the atoms share the space.", "Our own script averages the atoms' charges, and gives any maximum of the density on a bond between two like atoms of a non-metal or metalloid to those atoms.", "Electrons between the atoms, as in an electride, count as an atom's unless the density has a maximum there.", "The values leave out spin–orbit coupling."], "values": {"mean_charges_e": {"Hf": -0.44, "Ti": 0.22}, "charges_of_unlike_sites_e": {"Ti1": 0.08, "Ti2": 0.36}, "mean_basin_volumes_Å3": {"Hf": 23.9, "Ti": 16.6}}, "structure": {"cell": {"a": 3.054, "b": 15.689, "c": 4.76}, "sites": [["Hf", "4c", 0, 0.0606, 0.25], ["Ti", "4c", 0, 0.3832, 0.25], ["Ti", "4c", 0, 0.7265, 0.25]], "relaxed_in": "r²SCAN", "starting_structure": "a calculated one from the Open Quantum Materials Database"}, "ground_state": {"method": "r²SCAN", "program": "our DFT code", "energy_above_hull_meV_per_atom": 55, "magnetic_order": "none"}, "notes_on_the_results": {"notes": ["The remaining notes are on the crystal's structure and ground state.", "The crystal lies 55 meV per atom above another structure of this formula, one from OQMD in space group P6/mmm."]}, "run_times": {"this_property": ["Our DFT code, r²SCAN single point with Bader charges (6 atoms, 972 k-points): 35 s on 4 vCPUs (Intel Xeon)."]}}